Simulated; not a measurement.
{"step": "Si2H6* → 2 SiH3*", "covered_by": "N(CH3)2*, 5 in the cell, or 4.0 a nm²", "face": "tetragonal MoSi₂(112)", "about": "Part of a network of reactions for the thermal atomic layer deposition of MoSi2 on itself. The slab was cut from the crystal at rev-vdW-DF2's lattice (a = 3.215, c = 7.867 Å), and is 8.3 Å thick, with its lowest 57% of atoms held and Si outermost. In rev-vdW-DF2 it had the lowest surface energy of 19 endings of 9 low-index faces that aren't polar, each in its smallest cell, at chemical potentials midway between those of the film's equilibria with its two neighbouring solids. In rev-vdW-DF2's tests of this slab with Cl, CO and an adatom, a finer k-mesh than the energies' moved an energy of adsorption by up to 0.02 eV (1.8%), a wider cell (where the site was the same) by 0.03 eV (2.3%), and more held layers by 0.09 eV (7.4%), where the percentages are of those energies' mean size. Its outer atoms shift off their symmetric places, in patterns that lie within 0.02 eV a cell of one another. The film is taken to be this form of the crystal, though it may grow in another, or be amorphous.", "method": "Plane-wave PAW DFT in our DFT code. rev-vdW-DF2 made the structures and vibrations, from starts that learned potentials proposed, and r²SCAN+rVV10, optB88-vdW and RPBE are single points on those structures. optB88-vdW is close kin to rev-vdW-DF2, so their agreement shows little. RPBE has no dispersion, so it binds large fragments too weakly, to the slab and to each other. A star marks what is adsorbed. Energies are electronic, with no zero-point energy unless they say so. PET-MAD ran with D3 dispersion. The slab is Mo24Si60, with its lowest 48 atoms held, in a cell of 1.24 nm² by 30 Å, with a dipole correction. Its k-mesh is 2×2 shifted for structures and 3×3 for energies, which are extrapolated from a Gaussian smearing of 0.2 eV. Each energy had a search for lower electronic states. rev-vdW-DF2's also tested for a magnet, and the other methods have spin only where it found one. In a bond or a structure the slab's atoms are marked (s) and the layer's (l), and z is from the slab's highest atom under the layer alone. Atoms count as bonded within 1.22 times the sum of their covalent radii plus 0.1 Å, and hollows of different stacking aren't told apart. Wavenumbers are with the slab held still, so by the reduced mass the stretch of a bond to one of its atoms is too low, by up to about half where that atom is much the lighter. The layer is held still too, so the stretch of a heavy atom's bond to one of its light atoms can be several times too low. The layer's copies are spectators, and whatever the equation names is added to them. Every structure has that same count, which stay whole on the slab but are arranged anew, and its energy is taken against the layer alone, as its own search arranged it, which needn't be the lowest way. What is added can squeeze the spectators into the rest of a small cell, which can cost more than on a wide face at this coverage. Only a metal atom that is added, bare or in a complex, may bond to spectators, and not if one of its ligands is their like. Any other bond to one counts as another species, and so as another step. Whether such a layer would form, or last at a process's temperature, isn't tested here. Each reactant and product is at its lowest found, in a cell of its own with the whole layer. But Si2H6* was sought by landing the free molecule, so a lower form may lie behind a barrier. A path may pass through such a form, and the values still count from the given one.", "the_layer_alone_in_rev-vdW-DF2": {"copies_by_their_bonds": {"N to 1 Si": 5}}, "search": "The learned potential PET-MAD began 36 scans and 80 guesses with the bonds half made, tried tops in 96 further arrangements of the spectators, and refined the lowest. DFT tried 1 of its lowest paths, and a lower one may exist. Moves between sites, of the spectators too, are taken to be faster than the step.", "known_errors": ["Against 15 barriers of small molecules on Ru, Rh, Ir and NiAl, derived from measurements (three are those of functionals that match molecular beams, one of them RPBE), the mean absolute error was 0.41 eV (46% of the mean size) in rev-vdW-DF2, 0.50 (55%) in r²SCAN+rVV10, 0.35 (39%) in optB88-vdW and 0.16 (18%) in RPBE. On average rev-vdW-DF2 put the 7 from the gas 0.56 eV (77%) too low, the 5 splittings on the surface 0.29 eV (31%) too low and the 3 recombinations 0.28 eV (22%) too high. In rev-vdW-DF2, 29 differences between them of over 0.2 eV (0.87 on average) were 58% off, and 86% had the right sign. So rev-vdW-DF2 missed our pass mark (0.2 eV and 25%, with differences under 50% off and 85% right in sign). RPBE met it. Trends between faces are barely tested. No measured case had a halogen, a precursor or a large ligand, or was on Mo or a silicide.", "That check is of clean faces. Among spectators only two values were checked, water's binding among O on Ru and CO's barrier to burning among O on Rh (with 0.44 of a layer, against the measured 0.5), and the mean absolute error was 0.18 eV (20% of the mean size) in rev-vdW-DF2, 0.33 (37%) in r²SCAN+rVV10, 0.18 (21%) in optB88-vdW and 0.27 (30%) in RPBE. These are too few for a pass.", "A lower arrangement may exist. A fragment that is no step's reactant has seldom had such a start.", "Of 161 random states and tops on covered faces, a search twice as long from another seed found one lower by over 0.1 eV for 29 (18%), by 1.12 eV at most, and only a higher one for 25. It found one for 1 of the 2 that had none.", "In 14 random cases with no spin in the narrower cells, VASP's r²SCAN+rVV10 gave the saddles' heights over their two ends within 0.008 eV of this program's on average (1.0% of their mean size), and 0.04 eV at worst."], "outcome": "The top is a saddle that was converged on DFT's forces, with a negative curvature along its mode. DFT relaxations from its two sides gave the structures before and after it. Those could stop at 0.05 eV/Å, so either may be a shelf and no true minimum.", "top_above_the_reactants_eV": {"covered": {"rev-vdW-DF2": 1.38, "r²SCAN+rVV10": 1.31, "optB88-vdW": 1.51, "RPBE": 2.51, "range": "1.20 eV, 72% of their mean size (0.20 eV without RPBE)"}, "clean": {"rev-vdW-DF2": 0.57, "r²SCAN+rVV10": 0.52, "optB88-vdW": 0.67, "RPBE": 0.73}}, "top_above_the_free_molecule_eV": {"covered": {"rev-vdW-DF2": 1.04, "r²SCAN+rVV10": 0.95, "optB88-vdW": 1.04, "RPBE": 2.74, "range": "1.79 eV, 124% of their mean size (0.09 eV without RPBE)", "signs": "agree"}, "clean": {"rev-vdW-DF2": 0.18, "r²SCAN+rVV10": 0.14, "optB88-vdW": 0.2, "RPBE": 0.94}}, "top_above_the_products_eV": {"covered": {"rev-vdW-DF2": 1.75, "r²SCAN+rVV10": 1.79, "optB88-vdW": 1.89, "RPBE": 1.83, "range": "0.14 eV, 8% of their mean size (0.14 eV without RPBE)"}, "clean": {"rev-vdW-DF2": 1.86, "r²SCAN+rVV10": 1.97, "optB88-vdW": 1.94, "RPBE": 2.08}}, "reaction_energy_eV": {"covered": {"rev-vdW-DF2": -0.37, "r²SCAN+rVV10": -0.48, "optB88-vdW": -0.38, "RPBE": 0.67, "range": "1.15 eV, 242% of their mean size (0.11 eV without RPBE)", "signs": "differ, but only by RPBE's"}, "clean": {"rev-vdW-DF2": -1.29, "r²SCAN+rVV10": -1.45, "optB88-vdW": -1.28, "RPBE": -1.35}}, "rise_of_the_top_from_the_clean_face_eV": {"rev-vdW-DF2": 0.86, "r²SCAN+rVV10": 0.81, "optB88-vdW": 0.84, "RPBE": 1.79, "range": "0.98 eV, 91% of their mean size (0.05 eV without RPBE)", "signs": "agree"}, "rates": {"about": "By transition-state theory, at kT/h over the highest in free energy of the top and the two sides, with no tunnelling, diffusion or count of equivalent paths. Where two fragments meet, a constant is per site, and is to be multiplied by both coverages. The adsorbate's atoms vibrate harmonically on a rigid slab, with imaginary modes and those under 50 cm⁻¹ raised to that, which understates the entropy of what is loosely bound. They leave out the layer's own vibrations and the entropy of its arrangements.", "°C": [200, 300, 400], "forward": {"rev-vdW-DF2_zero_point_change_to_the_top_eV": 0.01, "rev-vdW-DF2_prefactor_over_the_top_at_300_°C_per_s": "7.2e+10", "log10_rate_constant_per_s": {"rev-vdW-DF2": [-3.9, -1.4, 0.4], "r²SCAN+rVV10": [-3.1, -0.7, 1.0], "optB88-vdW": [-5.3, -2.5, -0.5], "RPBE": [-15.9, -11.3, -8.0], "range": [12.8, 10.6, 9.0], "range_without_RPBE": [2.2, 1.8, 1.5]}}, "backward": {"rev-vdW-DF2_zero_point_change_to_the_top_eV": -0.01, "rev-vdW-DF2_prefactor_over_the_top_at_300_°C_per_s": "3.9e+12", "log10_rate_constant_per_s": {"rev-vdW-DF2": [-5.9, -2.7, -0.4], "r²SCAN+rVV10": [-6.3, -3.0, -0.7], "optB88-vdW": [-7.4, -3.9, -1.4], "RPBE": [-6.8, -3.4, -1.0], "range": [1.5, 1.2, 1.0], "range_without_RPBE": [1.5, 1.2, 1.0]}}, "from_the_gas": {"about": "Of an ideal gas that is trapped at every collision, and then either leaves or takes this step, on 15 sites a nm². It assumes a free way to where the path begins, which may be a ready hole in the layer, so the real chance may be orders of magnitude lower.", "collisions_per_site_and_s_at_10_Pa": [10000.0, 9300.0, 8600.0], "log10_chance_per_collision_if_the_way_in_is_free": {"rev-vdW-DF2": [-16.1, -14.0, -12.5], "r²SCAN+rVV10": [-15.2, -13.2, -11.8], "optB88-vdW": [-16.1, -14.0, -12.5], "RPBE": [-34.2, -28.9, -25.2], "range": [19.0, 15.7, 13.4], "range_without_RPBE": [0.9, 0.8, 0.7]}}}, "in_rev-vdW-DF2": {"apart": {"Si2H6*": "it lies clear of the slab", "SiH3*": "Si to 1 Si"}, "along_the_path": {"before": {"eV_against_the_top_on_the_structures_mesh": -0.98, "parting_Si1–Si5_Å": 2.35, "bonded": "it lies clear of the slab"}, "top": {"eV_against_the_top_on_the_structures_mesh": 0.0, "parting_Si1–Si5_Å": 2.63, "bonded": "Si to 1 Si (×2)"}, "after": {"eV_against_the_top_on_the_structures_mesh": -0.41, "parting_Si1–Si5_Å": 3.37, "bonded": "Si to 1 Si (×2)"}}, "at_the_top": {"bonds_to_the_slab_Å": {"Si1–Si(s)": [2.59], "Si5–Si(s)": [2.73]}, "own_bonds_Å": {"Si1–H2": 1.5, "Si1–H3": 1.49, "Si1–H4": 1.5, "Si1–Si5": 2.63, "Si5–H6": 1.49, "Si5–H7": 1.5, "Si5–H8": 1.51}, "bader_charge_e": -0.02, "bader_charges_e": {"Si1": 1.9, "H2": -0.64, "H3": -0.64, "H4": -0.63, "Si5": 1.92, "H6": -0.63, "H7": -0.65, "H8": -0.64}, "work_function_eV": {"the_layer_alone": 3.76, "with_it": 3.81}, "wavenumbers_cm-1": "169i 82 108 142 169 240 265 314 436 480 553 572 812 842 850 873 937 962 2060 2088 2095 2109 2186 2196", "to_the_nearest_spectators_Å": ["H3–H(l) 2.05", "H4–H(l) 2.07", "Si5–H(l) 2.54"], "structure_Å": "Si1 0.00 0.00 2.10; H2 0.74 0.23 3.39; H3 -1.36 -0.45 2.51; H4 -0.04 1.35 1.46; Si5 1.43 -2.21 2.26; H6 2.85 -1.78 2.13; H7 1.23 -3.65 1.93; H8 1.06 -2.11 3.72; Si(s) 0.74 -1.09 -0.13; H(l) -2.96 0.67 3.12; H(l) 0.63 3.23 2.04; H(l) -0.89 -3.12 2.75"}}, "notes": ["In RPBE the reactant lies above the free molecule at this structure, so barriers and rates from that state mean little there."], "doubts": ["Some of these results are doubtful; see the notes after them."], "notes_on_the_results": {"doubts": ["In rev-vdW-DF2 1 of 4 starts of SiH3* didn't stay as they were. The lowest of those became SiH2* + H*, 1.00 eV below the given state, which may be short-lived."]}, "run_times": ["a search for a fragment's layers with the learned potential PET-MAD (165 atoms): 3,953 s on 16 vCPUs (AMD EPYC).", "anneals by molecular dynamics, and relaxations with a learned potential, and not DFT (129 atoms): 100 s on one shared H100.", "relaxations with a learned potential, and not DFT (129 atoms): 2 s on one shared H100.", "rev-vdW-DF2 relaxation of a slab in our DFT code, 5 runs (129 atoms): 160 to 493 s each on 16 vCPUs (AMD EPYC, Intel Xeon).", "rev-vdW-DF2 single point on a slab in our DFT code, with a search for lower electronic states, 4 runs (129 to 137 atoms): 21 to 741 s each on 16 vCPUs (AMD EPYC, Intel Xeon).", "a search for a fragment's poses with the learned potential PET-MAD (92 atoms): 175 s on 16 vCPUs (AMD EPYC).", "a search for a step's saddles with the learned potential PET-MAD, 2 runs (92 to 137 atoms): 747 to 8,308 s each on 16 vCPUs (AMD EPYC).", "a search for a fragment's poses among spectators with the learned potential PET-MAD (137 atoms): 919 s on 16 vCPUs (Intel Xeon).", "rev-vdW-DF2 search for a saddle and its ends in our DFT code, with the learned potential PET-MAD choosing the steps (137 atoms): 544 s on 16 vCPUs (AMD EPYC).", "r²SCAN+rVV10 single point on a slab in our DFT code, with a search for lower electronic states, 2 runs (129 to 137 atoms): 173 to 206 s each on 16 vCPUs (AMD EPYC, Intel Xeon).", "optB88-vdW single point on a slab in our DFT code, with a search for lower electronic states, 2 runs (129 to 137 atoms): 72 to 115 s each on 16 vCPUs (AMD EPYC, Intel Xeon).", "RPBE single point on a slab in our DFT code, with a search for lower electronic states, 2 runs (129 to 137 atoms): 71 to 141 s each on 16 vCPUs (Intel Xeon).", "rev-vdW-DF2 force constants of an adsorbate by finite differences in our DFT code, 2 runs (137 atoms): 545 to 661 s each on 16 vCPUs (Intel Xeon)."]}